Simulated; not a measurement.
{"formula": "LaRhO3", "space_group": "Pnma", "property": "point defect", "of": {"defect": "Zr on La's site"}, "method": {"name": "DD-RSH-CAM supercell at one k-point, with the atoms held where r²SCAN left them after a search in PBEsol, and corrected for its size", "program": "VASP 6.6.1, with our DFT code for the band gap and the permittivities, and pydefect 0.10.1 for the correction", "known_error": "Seventeen donors' levels were 0.19 eV from measured ones on average, but the six deeper than 0.1 eV were 0.4 off and the worst 1.7."}, "notes": ["Charges from +1 to −1 were calculated, in a supercell of 80 atoms whose images lie 11.0 Å apart. There, at one mean-value k-point, away from Γ, VASP relaxed ten defect structures with PBEsol, and then, with r²SCAN, the best at each charge that the defect held. A relaxation stops, often at its first step in the second functional, once it is predicted to gain under 4 meV more in the first or 8 meV in the second, and that gain is counted. One that runs out of steps may have up to 50 meV left. The size correction (after Kumagai and Oba) uses a static permittivity of 21 to 22 by axis.", "Only the nearest neighbours are listed, so longer bonds may be left out."], "caution": "Some of these results are doubtful; see the notes after them.", "structure": {"cell": {"a": 5.751, "b": 7.904, "c": 5.516}, "sites": [["La", "4c", 0.0616, 0.25, 0.4843], ["Rh", "4a", 0, 0, 0], ["O", "4c", 0.4759, 0.25, 0.5966], ["O", "8d", 0.2004, 0.5493, 0.6951]], "relaxed_in": "r²SCAN", "starting_structure": "a measured one from the Crystallography Open Database"}, "values": {"host_band_gap_eV": 2.6, "stable_charges": [1, 0], "further_charges_may_be_stable": true, "transition_levels": [{"charges": "+1/0", "above_valence_band_eV": 2.28, "below_conduction_band_eV": 0.32}]}, "ground_state": {"method": "r²SCAN", "program": "our DFT code", "energy_above_hull_meV_per_atom": 0, "magnetic_order": "none"}, "notes_on_the_results": {"notes": ["VASP then ran DD-RSH-CAM on two of the defect's structures and on the perfect cell, with the atoms held. Those are the states that were stable in r²SCAN or might become so, with any other spin that lay lowest in PBEsol but that neither of the two could hold, and the hybrid hasn't tested any other charge. The valence-band top is the perfect cell's highest level, moved by r²SCAN's step from its k-point to the true top, and the gap of 2.6 eV is DD-RSH-CAM's by our DFT code. DD-RSH-CAM's share of exact exchange falls from 100% at short range to 10% at long range, which is the inverse of the crystal's electronic permittivity, and is half way between at 0.3 Å. Where a band edge is made of d levels whose shell isn't full, DD-RSH-CAM's gap can be far too wide: by 1 to 3 eV in the monoxides from MnO to NiO (Liu et al., 2020, J. Phys.: Condens. Matter 32, 015502). In our tests it is 0.7 eV too wide in TiO₂, whose shell is empty, and in LiCoO₂, whose cobalt has no moment, it is 6.5 eV where HSE06 gives 4.2.", "As the Fermi level rises through the gap, the defect's charge goes from +1 to 0. (+1/0) lies 2.28 eV above the valence-band top and 0.32 eV below the conduction-band bottom. No negative state was found to be stable in the gap (but no starting structure put a second electron into the first one's distortion).", "Counting from the valence-band top, the study from r²SCAN's energies, in HSE06's gap of 2.1 eV, has (+1/0) at 2.01 eV. That puts (+1/0) 0.12 eV below HSE06's conduction-band bottom. That study's energy at a charge of 0 isn't plain r²SCAN's, whose self-interaction tends to spread a carrier. The trapped electron's energy is taken from its orbital, as calculated in the same structure without that carrier. Not all of that study's levels are settled.", "At a charge of +1, it has 8 O at 2.15 to 2.67 Å, where La had 8 O at 2.36 to 2.75 Å. At a charge of 0, with one unpaired electron and 58% of the atoms' spin on one Rh, it has 8 O at 2.15 to 2.66 Å, where La had 8 O at 2.36 to 2.75 Å.", "At a charge of 0, DD-RSH-CAM leaves a force of 1.0 eV/Å, net of any in the perfect cell, on an atom, so that state might gain up to some tenths of an eV by relaxing.", "Where Zr has a partly filled d or f shell, its levels are less sure, since its structures and spins come from semilocal functionals, and a hybrid too can misplace such a shell. At a charge of −1 the extra electrons spread widely from each of the search's usual starting structures that settled in PBEsol, whose conduction band lies too low. A DX centre isn't ruled out.", "The remaining notes are on the crystal's structure and ground state.", "Learned potentials relaxed some other structures of this formula and put them higher, and DFT didn't calculate them, so one may still be lower.", "In our tests on compounds of Rh, Ir, Pd, Pt or Au with oxygen or a halogen, so narrow a gap in r²SCAN was typically 45 to 65% narrower than HSE06's, which may itself be too wide."]}, "run_times": {"this_property": ["Our DFT code, r²SCAN DFPT permittivity and Born charges with their ground state (20 atoms, 96 k-points, further k-points of its own for the field's response): 54 s on 16 vCPUs (AMD EPYC).", "Our DFT code, RPA@r²SCAN dielectric matrix at one q-point with its ground state (20 atoms, 2 k-points, 1,046 empty bands, 150 eV screening cutoff): 25 s on 16 vCPUs (AMD EPYC).", "Our DFT code, DD-RSH-CAM single point (20 atoms, 64 k-points): 80 s on 16 vCPUs (AMD EPYC).", "Our DFT code, DD-RSH-CAM's screened stand-in single point with band energies (20 atoms, 64 k-points, bands at 1 k-point): 1.8 min on 16 vCPUs (AMD EPYC).", "Our DFT code, r²SCAN single point (20 atoms, 36 k-points): 9 s on 4 vCPUs (AMD EPYC).", "Our DFT code, HSE06 single point with band energies (20 atoms, 64 k-points, bands at 1 k-point): 3.4 min on 16 vCPUs (AMD EPYC).", "Our DFT code, r²SCAN single point with band energies (20 atoms, 90 k-points, bands at 4 k-points): 16 s on 4 vCPUs (AMD EPYC).", "Our DFT code, r²SCAN DFPT Γ-point phonons, permittivity and Born charges with their ground state (20 atoms, 96 k-points, further k-points of its own for the field's response): 2.0 min on 16 vCPUs (AMD EPYC).", "pydefect, finite-size charge corrections, 19 runs: 2 to 4 s each on 4 vCPUs (AMD EPYC), summing to 49 s.", "Its runs, timed or not, include those on the perfect crystal, and the semilocal search for the defect's structures."]}}